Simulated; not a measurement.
{"formula": "Cu2GaAl3", "space_group": "P-4m2", "property": "surface energy and work function", "of": {"face": "(0 0 1)", "terminations": ["half a plane of Cu, with 2 Al at 1.42 Å beneath it as cut", "half a plane of Cu, with GaAl at 1.44 Å beneath it as cut"]}, "method": {"name": "r²SCAN on a slab", "program": "dft", "known_error": "In our r²SCAN tests, work functions were 0.2 eV too low on average and up to 0.7 (37 faces of 16 crystals), and five elements' mean surface energies within 21% of measurement; compounds' are untested."}, "notes": ["The surface stress is rough: in our test on one face of a metal, it went from 0.8 to 1.9 N/m with the mesh and the thickness.", "The cut leaves half of one plane on each side, and a face that ends in a whole plane can have very different values.", "The cut breaks 18.3 Cu–Al (2.48 to 2.49 Å), 6.1 Al–Al (2.87 Å), 6.1 Cu–Ga (2.49 Å) and 6.1 Ga–Al (2.87 Å) bonds per nm², for the two new faces together.", "The slab's two sides differ, so its energy and stress are their means, and any pair of numbers is in the order of the terminations.", "The slab is bare and stoichiometric. A learned potential (PET-OMat) chose its cut and starting positions, from which r²SCAN relaxed it, with its middle held. A reconstruction may have been missed, and no other thickness was tried."], "structure": {"cell": {"a": 4.05, "c": 5.732}, "sites": [["Cu", "2g", 0, 0.5, 0.2515], ["Ga", "1a", 0, 0, 0], ["Al", "1b", 0.5, 0.5, 0], ["Al", "1c", 0.5, 0.5, 0.5], ["Al", "1d", 0, 0, 0.5]], "relaxed_in": "r²SCAN", "starting_structure": "a calculated one from the Open Quantum Materials Database", "slab": {"atoms": 36, "thickness_A": 17.2, "surface_cell": {"a": 5.73, "b": 5.73, "gamma": 90.0}}}, "values": {"mean_surface_energy_J_per_m2": 1.6, "work_function_eV": [4.19, 4.31], "mean_tensile_surface_stress_averaged_over_directions_N_per_m": 0.1, "outer_atoms_move_out_from_slab_middle_A": [{"Cu": -0.24}, {"Cu": -0.3}]}, "ground_state": {"method": "r²SCAN", "program": "dft", "energy_above_hull_meV_per_atom": 3, "magnetic_order": "none"}, "notes_on_the_results": {"notes": ["Another cut of this face gives 1.62 J/m², as the mean of its two sides."]}, "run_times": {"this_property": ["The learned potential PET-OMat, first guess at the structure, which DFT may not use (6 atoms): 8 s on 4 vCPUs (AMD EPYC).", "The learned potential PET-OMat, screening and relaxations of candidate slabs, 3 runs (at most 112 atoms): from 41 s (1 face) to 3.8 min (12 faces) on 16 vCPUs (AMD EPYC), summing to 5.2 min.", "r²SCAN relaxation in a fixed cell, 5 runs (cell with vacuum, 4 steps): from 11 s (18 atoms, 81 k-points) to 45 s (48 atoms, 36 k-points) on 16 vCPUs (AMD EPYC), summing to 2.3 min.", "r²SCAN single point, 7 runs: from 15 s (12 atoms, 1,200 k-points) to 79 s (48 atoms, 70 k-points, cell with vacuum) on 16 vCPUs (Intel Xeon), summing to 5.8 min.", "r²SCAN single point, 3 runs (6 atoms): from 46 s (2,352 k-points) to 89 s (2,240 k-points) on 4 vCPUs (Intel Xeon), summing to 3.3 min.", "Together these used 3.8 vCPU-hours.", "These runs were for 5 cuts of its faces together."]}}